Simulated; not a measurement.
{"material": "amorphous Zr₅₁Bi₃₀Ti₁₉ oxide", "nominal_atomic_percent": {"Bi": 10.53, "O": 64.91, "Ti": 6.67, "Zr": 17.89}, "how_its_cells_were_made": "The learned potential PET-MAD-S 1.6 cooled 6 melts of about 101 atoms (starting temperature 3600 to 4300 K) at 79 to 94 K/ps, with its pressure corrected to DFT's, to 45% of their starting temperature, and then to 300 K in a few ps. VASP, in r²SCAN+rVV10 without spin, then relaxed each glass's atoms and volume at 0 K. Springs kept the hot anions from pairing. So fast a quench leaves more disorder than a real glass has, and the composition may really crystallise or unmix.", "cell": "Number 4 of 6. One cell's values scatter about the glass's.", "atoms_in_the_cell": {"Bi": 10, "O": 65, "Ti": 7, "Zr": 18}, "structure": {"method": "A learned potential's quench, last relaxed in r²SCAN+rVV10 by our DFT code.", "cubic_cell_side_angstrom": 11.135, "positions_angstrom": {"Bi": [[5.62, 6.31, 2.14], [1.29, 7.6, 2.22], [8.62, 4.39, 5.11], [2.33, 3.85, 4.07], [8.26, 4.5, 10.9], [0.36, 6.2, 9.33], [6.07, 11.02, 2.83], [9.07, 7.84, 0.91], [0.62, 6.79, 5.54], [8.15, 0.59, 0.15]], "O": [[8.44, 5.14, 8.73], [1.75, 4.62, 9.11], [3.23, 3.21, 11.06], [10.1, 11.03, 1.44], [9.84, 0.07, 7.4], [7.48, 6.25, 1.2], [0.08, 8.52, 0.34], [1.38, 10.02, 8.97], [10.74, 6.08, 7.32], [2.99, 7.6, 3.67], [6.94, 4.87, 3.86], [4.98, 6.88, 0.1], [5.27, 0.04, 4.84], [3.69, 0.55, 9.87], [0.72, 9.48, 3.03], [0.18, 0.68, 4.11], [3.55, 10.81, 7.51], [2.71, 2.14, 7.79], [3.85, 9.09, 10.08], [6.72, 6.12, 7.11], [4.78, 7.24, 8.7], [0.88, 3.11, 5.36], [7.22, 2.72, 0.88], [6.27, 4.5, 10.22], [0.95, 3.7, 1.69], [5.53, 9.43, 8.2], [3.61, 3.23, 5.63], [3.91, 10.26, 2.63], [9.53, 10.51, 10.06], [10.19, 9.31, 5.28], [6.14, 8.48, 4.02], [5.73, 9.46, 0.77], [7.69, 7.96, 9.25], [8.09, 10.64, 4.3], [8.88, 2.14, 10.01], [1.9, 11.06, 1.01], [5.22, 1.6, 6.77], [8.98, 1.98, 5.25], [2.18, 5.49, 5.98], [7.54, 8.62, 6.76], [0.74, 1.25, 9.86], [5.05, 1.03, 1.01], [10.2, 6.07, 1.19], [10.94, 3.93, 10.48], [2.71, 10.41, 4.9], [8.96, 3.71, 2.67], [1.21, 0.46, 6.75], [4.29, 8.14, 6.29], [2.82, 1.71, 3.8], [6.92, 10.65, 9.78], [2.17, 5.87, 0.36], [1.62, 8.39, 6.77], [10.58, 2.92, 7.7], [2.18, 7.32, 9.19], [2.79, 8.41, 0.98], [5.9, 2.2, 9.32], [9.1, 8.48, 2.91], [7.16, 3.33, 6.46], [8.84, 6.75, 5.51], [11.09, 5.24, 3.78], [5.38, 4.18, 1.8], [4.54, 4.6, 7.99], [9.94, 8.57, 8.01], [7.24, 0.22, 7.28], [6.61, 2.0, 3.62]], "Ti": [[10.57, 2.5, 9.41], [6.98, 3.46, 2.64], [5.79, 7.73, 7.26], [2.21, 0.65, 8.71], [3.25, 7.25, 10.78], [10.54, 4.59, 2.25], [1.72, 4.1, 0.01]], "Zr": [[3.45, 1.12, 5.82], [10.81, 1.72, 6.06], [3.2, 8.77, 8.05], [3.85, 10.47, 0.51], [0.24, 10.43, 10.98], [1.97, 0.03, 3.14], [8.7, 6.87, 7.61], [5.21, 2.83, 0.0], [8.07, 8.53, 4.75], [6.43, 4.25, 8.15], [0.13, 9.8, 6.97], [7.02, 1.34, 5.65], [8.41, 10.04, 8.33], [10.03, 10.46, 3.45], [5.42, 0.44, 8.39], [5.94, 8.54, 10.13], [4.11, 8.99, 4.41], [2.8, 4.13, 7.34]]}}, "density": {"method": "The volume that VASP's r²SCAN+rVV10 gave after the learned potential's quench.", "known_error": "It was 4% from the measured density (root mean square) in 45 oxide glasses and dense films.", "g_per_cm3": 6.14}, "thermal_conductivity": {"method": "Calculated by the harmonic theory of Allen and Feldman, in r²SCAN+rVV10 without spin, by our plane-wave PAW DFT code. That relaxed the cell's atoms again at its volume, to 0.003 eV/Å, and found its force constants by perturbation theory, at 500 eV and Γ. They were interpolated to 4×4×4 wavevectors, with the long-ranged forces of the Born charges. A mode's diffusivity sums its couplings to the others by the heat flux, and we gave that sum's delta function a Gaussian's standard deviation of 1 meV, which is four spacings of the lower half of the modes. The modes have Bose–Einstein statistics, and the structure is frozen at every temperature. Anharmonicity, the long free paths of sound waves, any electrons' heat and a film's interfaces are left out.", "known_error": "It usually reads low, and it failed its check on films. For about 55 bulk oxide glasses at room temperature, it gave a median 0.8 of the measured value, and 0.65 to 1.1 for eight in ten. About a quarter of those were measured as diffusivities, which we multiplied by our own heat capacities. For 19 oxide and nitride films the median was 0.8 too, but that range was 0.5 to 1.6, and it predicted the changes between one laboratory's films no better than assuming none. In–Zn and In–Ga–Zn oxides read 0.45 to 0.75, and no oxide of Hf or Zr could be checked. Other temperatures are nearly unchecked, and the cold values can be much lower still, as Si₃N₄'s was at 100 K.", "at_300_k_w_per_m_k": 0.743, "along_x_y_and_z_at_300_k_w_per_m_k": [0.796, 0.686, 0.748], "by_temperature_w_per_m_k": {"100 K": 0.349, "150 K": 0.499, "200 K": 0.61, "250 K": 0.688, "300 K": 0.743, "400 K": 0.812, "500 K": 0.851, "600 K": 0.874}}, "dielectric_response": {"method": "Perturbation theory in r²SCAN+rVV10 by our DFT code, on a shifted 2×2×2 mesh, with the ions' part from the harmonic modes at Γ. One soft mode can dominate that part in a cell.", "known_error": "These weren't themselves checked against measurements. In 356 oxide cells both constants were a median 2% above those of a method in VASP, whose static constant erred by about 25% against measured oxides. That one was 1.6 to 1.8 times too high for five of nine films with much La or Zr, and only 0.4 to 0.6 of the four highest measured constants, those of Nb₂O₅, SrTa₂O₆, LaLuO₃ and a bismuth borate.", "electronic_dielectric_constant": 4.97, "static_dielectric_constant": 27.6, "mean_born_charges_e": {"Bi": 4.25, "O": -2.63, "Ti": 4.67, "Zr": 5.31}}, "run_times": ["r²SCAN+rVV10 relaxation, perturbation theory with a field and Allen–Feldman sums in our DFT code (100 atoms): 619 s on 16 vCPUs (AMD EPYC)."]}